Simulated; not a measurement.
{"formula": "(H3O)CdCl3", "space_group": "Pnma", "property": "phonon spectrum", "method": {"name": "harmonic phonons by finite displacements in r²SCAN+rVV10", "program": "The DFT code for the forces and phonopy 4.13 for the interpolation, with our own scripts for the force constants and sums", "known_error": "In our tests of r²SCAN on insulators without moments, the highest optical frequency at Γ, without any longitudinal shift, was typically 1.3% from the measured one (91 crystals) and the entropy at 298 K 1.2% (62), with nine in ten within about 6 and 4%, but one soft polar mode was 30% too low."}, "notes": ["The force constants are from frozen waves at 8 distinct wavevectors, on a superlattice that is at least 8 Å across.", "The LO–TO splitting is from Born charges and ε∞ found by perturbation theory with r²SCAN.", "The sums over the modes are given whether or not the crystal survives to each temperature, and leave out anharmonicity and thermal expansion.", "An instability between the calculated wavevectors could be missed, as could a weak one to a uniform strain.", "The Debye temperature is that of a Debye spectrum with the same mean frequency, and can lie far from the usual one, which rests on the sound waves.", "The dispersion's lines are in the reciprocal axes of the conventional cell, and run from Γ up to the wave that doubles the primitive cell. A point with * is interpolated, which is least sure for the lowest branches, and can make a real mode imaginary. At ζ = 0 the longitudinal modes have their shift for that direction. On a superlattice under 10 Å across, a low mode with * can be off by half or more, as one was in our test of HfVGe. Only the lowest and the highest modes are listed, and … stands for the rest.", "Wavevectors q are in the reciprocal axes of the conventional cell.", "The remaining notes are on the crystal's structure and ground state.", "The gap in r²SCAN+rVV10 is typically 20 to 30% too narrow, by our tests."], "caution": "Some of these results are doubtful; see the notes after them.", "structure": {"cell": {"a": 8.803, "b": 4.044, "c": 14.829}, "sites": [["Cd", "4c", 0.2025, 0.25, 0.026], ["O", "4c", 0.4505, 0.25, 0.799], ["H", "4c", 0.4374, 0.25, 0.7321], ["H", "8d", 0.0197, 0.0546, 0.6883], ["Cl", "4c", -0.0153, 0.25, 0.9031], ["Cl", "4c", 0.1566, 0.25, 0.4635], ["Cl", "4c", 0.3108, 0.25, 0.1891]], "relaxed_in": "r²SCAN+rVV10", "starting_structure": "a calculated one from the Materials Project"}, "values": {"has_imaginary_modes": null, "highest_frequency_cm-1": 3223, "optical_frequencies_at_gamma_cm-1": [19, 23, 41, 44, 46, 47, 48, 56, 61, 62, 63, 64, 71, 74, 76, 76, 84, 85, 88, 89, 95, 98, 104, 116, 117, 138, 141, 149, 150, 156, 164, 167, 177, 190, 194, 194, 199, 204, 204, 206, 206, 207, 218, 218, 221, 223, 223, 226, 228, 231, 241, 255, 267, 277, 278, 304, 308, 387, 387, 391, 392, 421, 435, 464, 469, 485, 486, 488, 488, 1230, 1231, 1265, 1265, 1634, 1634, 1635, 1635, 1688, 1689, 1691, 1692, 2720, 2720, 2721, 2721, 2947, 2948, 2999, 3025, 3180, 3181, 3188, 3223], "frequencies_at_zone_boundary_cm-1": {"q = (0, 0, 1/2)": [13, 13, 16, 16, 29, 29, 45, 45, 48, 48, 58, 58, 64, 64, 68, 68, 73, 73, 82, 82, 87, 87, 93, 93, 101, 101, 116, 116, 138, 138, 152, 152, 159, 159, 173, 173, 192, 192, 204, 204, 205, 205, 206, 206, 216, 216, 220, 220, 224, 224, 230, 230, 245, 245, 263, 263, 278, 278, 306, 306, 387, 387, 392, 392, 430, 430, 466, 466, 485, 485, 488, 488, 1230, 1230, 1268, 1268, 1634, 1634, 1635, 1635, 1689, 1689, 1692, 1692, 2720, 2720, 2721, 2721, 2948, 2948, 3027, 3027, 3184, 3184, 3223, 3223], "q = (1/2, 0, 0)": [19, 19, 32, 32, 32, 32, 40, 40, 42, 42, 62, 62, 62, 62, 68, 68, 72, 72, 78, 78, 91, 91, 91, 91, 105, 105, 113, 113, 140, 140, 147, 147, 160, 160, 179, 179, 195, 195, 204, 204, 208, 208, 208, 208, 212, 212, 217, 217, 221, 221, 228, 228, 228, 228, 261, 261, 295, 295, 310, 310, 390, 390, 390, 390, 443, 443, 451, 451, 486, 486, 487, 487, 1251, 1251, 1264, 1264, 1634, 1634, 1634, 1634, 1689, 1689, 1691, 1691, 2720, 2720, 2721, 2721, 2980, 2980, 3005, 3005, 3182, 3182, 3198, 3198], "q = (1/2, 0, 1/2)": [25, 25, 26, 26, 32, 32, 39, 39, 42, 42, 61, 61, 62, 62, 71, 71, 72, 72, 77, 77, 91, 91, 97, 97, 98, 98, 113, 113, 144, 144, 144, 144, 161, 161, 175, 175, 201, 201, 203, 203, 204, 204, 208, 208, 214, 214, 216, 216, 221, 221, 228, 228, 231, 231, 260, 260, 300, 300, 306, 306, 390, 390, 390, 390, 444, 444, 448, 448, 486, 486, 487, 487, 1251, 1251, 1263, 1263, 1634, 1634, 1635, 1635, 1689, 1689, 1691, 1691, 2721, 2721, 2721, 2721, 2979, 2979, 3005, 3005, 3185, 3185, 3196, 3196], "q = (0, 1/2, 0)": [42, 42, 43, 43, 58, 58, 60, 60, 64, 64, 65, 65, 73, 73, 82, 82, 87, 87, 91, 91, 92, 92, 103, 103, 113, 113, 116, 116, 136, 136, 139, 139, 164, 164, 168, 168, 189, 189, 193, 193, 206, 206, 220, 220, 228, 228, 230, 230, 250, 250, 251, 251, 259, 259, 265, 265, 270, 270, 275, 275, 405, 405, 407, 407, 448, 448, 471, 471, 551, 551, 557, 557, 1202, 1202, 1206, 1206, 1650, 1650, 1654, 1654, 1657, 1657, 1658, 1658, 2853, 2853, 2864, 2864, 2898, 2898, 2913, 2913, 3177, 3177, 3178, 3178], "q = (1/2, 1/2, 0)": [42, 42, 42, 42, 60, 60, 60, 60, 63, 63, 63, 63, 78, 78, 78, 78, 92, 92, 92, 92, 97, 97, 97, 97, 113, 113, 113, 113, 133, 133, 133, 133, 166, 166, 166, 166, 193, 193, 193, 193, 214, 214, 214, 214, 229, 229, 229, 229, 248, 248, 248, 248, 263, 263, 263, 263, 272, 272, 272, 272, 406, 406, 406, 406, 461, 461, 461, 461, 554, 554, 554, 554, 1204, 1204, 1204, 1204, 1652, 1652, 1652, 1652, 1658, 1658, 1658, 1658, 2858, 2858, 2858, 2858, 2906, 2906, 2906, 2906, 3177, 3177, 3177, 3177], "q = (1/2, 1/2, 1/2)": [42, 42, 42, 42, 58, 58, 58, 58, 65, 65, 65, 65, 78, 78, 78, 78, 92, 92, 92, 92, 97, 97, 97, 97, 113, 113, 113, 113, 132, 132, 132, 132, 166, 166, 166, 166, 193, 193, 193, 193, 214, 214, 214, 214, 229, 229, 229, 229, 248, 248, 248, 248, 263, 263, 263, 263, 272, 272, 272, 272, 406, 406, 406, 406, 461, 461, 461, 461, 554, 554, 554, 554, 1204, 1204, 1204, 1204, 1652, 1652, 1652, 1652, 1658, 1658, 1658, 1658, 2858, 2858, 2858, 2858, 2905, 2905, 2905, 2905, 3177, 3177, 3177, 3177], "q = (0, 1/2, 1/2)": [43, 43, 43, 43, 56, 56, 62, 62, 63, 63, 65, 65, 74, 74, 81, 81, 85, 85, 88, 88, 99, 99, 99, 99, 110, 110, 118, 118, 137, 137, 139, 139, 164, 164, 167, 167, 191, 191, 192, 192, 205, 205, 221, 221, 228, 228, 229, 229, 249, 249, 251, 251, 259, 259, 265, 265, 270, 270, 274, 274, 404, 404, 407, 407, 449, 449, 472, 472, 551, 551, 557, 557, 1202, 1202, 1206, 1206, 1650, 1650, 1654, 1654, 1657, 1657, 1658, 1658, 2852, 2852, 2864, 2864, 2898, 2898, 2913, 2913, 3177, 3177, 3178, 3178]}, "dispersion_cm-1": {"(ζ, 0, 0)": {"ζ = 0": [0, 0, 0, 19, 23, 41, 44, 46, 47, 48, 60, 61, 62, 63, 64, 71, 74, "…", 3025, 3181, 3183, 3188, 3223], "ζ = 1/4*": [10, 18, 20, 25, 27, 33, 42, 44, 45, 45, 61, 61, 62, 67, 67, "…", 3018, 3181, 3182, 3191, 3213], "ζ = 1/2": [19, 19, 32, 32, 32, 32, 40, 40, 42, 42, 62, 62, 62, 62, 68, 68, 72, 72, 78, 78, 91, 91, 91, 91, 105, 105, 113, 113, 140, 140, "…", 2721, 2721, 2980, 2980, 3005, 3005, 3182, 3182, 3198, 3198]}, "(0, ζ, 0)": {"ζ = 0": [0, 0, 0, 19, 23, 41, 44, 46, 47, 48, 56, 61, 62, 63, 71, 72, 74, "…", 3025, 3180, 3181, 3188, 3223], "ζ = 1/4*": [24, 29, 42, 43, 43, 44, 53, 53, 55, 58, 64, 64, 66, 70, 72, "…", 2971, 3178, 3178, 3183, 3190], "ζ = 1/2": [42, 42, 43, 43, 58, 58, 60, 60, 64, 64, 65, 65, 73, 73, 82, 82, 87, 87, 91, 91, 92, 92, 103, 103, 113, 113, 116, 116, 136, 136, "…", 2864, 2864, 2898, 2898, 2913, 2913, 3177, 3177, 3178, 3178]}, "(0, 0, ζ)": {"ζ = 0": [0, 0, 0, 20, 23, 41, 44, 46, 47, 48, 56, 61, 63, 64, 65, 71, 74, "…", 3028, 3180, 3188, 3222, 3223], "ζ = 1/4*": [7, 8, 15, 18, 21, 40, 43, 46, 47, 48, 56, 60, 63, 64, 65, "…", 3028, 3181, 3187, 3222, 3223], "ζ = 1/2": [13, 13, 16, 16, 29, 29, 45, 45, 48, 48, 58, 58, 64, 64, 68, 68, 73, 73, 82, 82, 87, 87, 93, 93, 101, 101, 117, 117, 138, 138, "…", 2721, 2721, 2947, 2947, 3027, 3027, 3184, 3184, 3223, 3223]}}, "density_of_states": {"bin_width_cm-1": 200, "percent_of_modes": [42, 22, 11, 0, 0, 0, 4, 0, 8, 0, 0, 0, 0, 2, 6, 4, 0]}, "mean_frequency_cm-1": 711, "mean_frequency_by_element_cm-1": {"Cd": 94, "O": 447, "H": 1561, "Cl": 154}, "debye_temperature_of_the_mean_frequency_K": 1364, "widest_gap_cm-1": 1027, "branch_groups": [{"branches": 60, "range_cm-1": [0, 312], "kinetic_energy_percent": {"Cl": 60, "Cd": 20, "O": 17}}, {"branches": 4, "range_cm-1": [387, 414], "kinetic_energy_percent": {"H": 96}}, {"branches": 4, "range_cm-1": [421, 472], "kinetic_energy_percent": {"H": 95}}, {"branches": 4, "range_cm-1": [485, 557], "kinetic_energy_percent": {"H": 99}}, {"branches": 4, "range_cm-1": [1202, 1271], "kinetic_energy_percent": {"H": 86, "O": 13}}, {"branches": 8, "range_cm-1": [1634, 1693], "kinetic_energy_percent": {"H": 95}}, {"branches": 4, "range_cm-1": [2720, 2864], "kinetic_energy_percent": {"H": 92}}, {"branches": 4, "range_cm-1": [2898, 3028], "kinetic_energy_percent": {"H": 94}}, {"branches": 4, "range_cm-1": [3176, 3223], "kinetic_energy_percent": {"H": 96}}], "zero_point_energy_meV_per_atom": 132.2, "vibrational_free_energy_meV_per_atom": {"50 K": 131, "100 K": 128, "200 K": 112, "298 K": 90, "600 K": -12, "1000 K": -194}, "vibrational_entropy_J_per_K_mol_atoms": {"50 K": 4.1, "100 K": 9.9, "200 K": 19.0, "298 K": 25.5, "600 K": 38.3, "1000 K": 48.8}, "isochoric_heat_capacity_J_per_K_mol_atoms": {"50 K": 6.0, "100 K": 10.9, "200 K": 15.3, "298 K": 17.0, "600 K": 19.5, "1000 K": 21.5}, "isochoric_specific_heat_at_298_K_J_per_g_K": 0.573, "mean_on_site_force_constant_N_per_m": {"Cd": 89, "O": 665, "H": 213, "Cl": 64}, "rms_displacement_along_one_axis_at_298_K_Å": null, "rms_displacement_along_one_axis_at_0_K_Å": null, "rms_displacement_by_axis_at_298_K_Å": null}, "ground_state": {"method": "r²SCAN+rVV10", "program": "dft", "energy_above_hull_meV_per_atom": 26, "magnetic_order": "none"}, "notes_on_the_results": {"notes": ["The optical frequencies at Γ are without the shift of the longitudinal modes, which takes none above the highest.", "The zone's boundary is listed only where a wave doubles the cell. The softest mode there has 51% of its kinetic energy on Cd and 43% on Cl, and moves the atoms mostly along a.", "A mode at Γ or on the zone's boundary is too soft, beside the calculation's noise, to be sure of its frequency or that it's real, so the displacements are unsettled and may be far off, and the sums at 50 to 200 K are less sure than the rest.", "The remaining notes are on the crystal's structure and ground state.", "The crystal's relaxation moved far from the starting structure."]}, "run_times": {"this_property": ["r²SCAN+rVV10 single point, 126 runs: from 8 s (32 atoms, 32 k-points) to 49 s (64 atoms, 16 k-points) on 16 vCPUs (AMD EPYC), summing to 53 min.", "r²SCAN DFPT permittivity and Born charges with their ground state (32 atoms, 20 k-points, further k-points of its own for the field's response): 21 s on 16 vCPUs (AMD EPYC).", "phonopy, phonon spectrum and thermal properties from given force constants (32 atoms): 7 s on 4 vCPUs (Intel Xeon).", "phonopy, phonon density of states from given force constants (32 atoms): 3 s on 4 vCPUs (Intel Xeon).", "phonopy, phonon dispersion from given force constants (32 atoms): 2 s on 4 vCPUs (Intel Xeon).", "Together these used 14 vCPU-hours."]}}